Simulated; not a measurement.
{"formula": "AsPO5", "space_group": "P2_12_12_1", "property": "dielectric response", "method": {"name": "r²SCAN perturbation theory, at 0 K", "program": "dft", "known_error": "In our tests against measurements, in r²SCAN, electronic permittivities of main-group and closed-shell compounds were typically 4% too high (65 crystals), and static ones under 20 were 4% off (85, mostly measured at room temperature)."}, "notes": ["The indices and the reflectance, at normal incidence, hold well below the gap and above the vibrations, and the polarisability is by Clausius and Mossotti's relation. A single permittivity is a mean over directions, and the single index and the reflectance follow from the mean electronic permittivity. The principal indices are listed lowest first, and the birefringence is their spread.", "Tensors have x along a and y in the plane of a and b, and a Born tensor is that of the atom at its site's listed position, with a row for each direction of the field. An element's sites are numbered in the structure's order.", "The listed frequencies are harmonic, at Γ and transverse, with each degenerate set given once. Stability away from Γ wasn't calculated.", "The static permittivity is for a cell that keeps its shape, so it leaves out any part from a piezoelectric strain.", "The remaining notes are on the crystal's structure and ground state.", "The gap in r²SCAN is typically 20 to 30% too narrow, by our tests."], "structure": {"cell": {"a": 4.549, "b": 8.181, "c": 8.471}, "sites": [["As", "4a", 0.1229, 0.1501, 0.4017], ["P", "4a", 0.1121, 0.534, 0.7828], ["O", "4a", 0.0436, 0.5037, 0.9597], ["O", "4a", 0.0886, 0.82, 0.0394], ["O", "4a", 0.1571, 0.5964, 0.2465], ["O", "4a", 0.1636, 0.0206, 0.8216], ["O", "4a", 0.2136, 0.7117, 0.7521]], "relaxed_in": "r²SCAN", "starting_structure": "a measured one from the Crystallography Open Database"}, "values": {"static_permittivity": 7.88, "electronic_permittivity": 3.08, "ionic_permittivity": 4.8, "refractive_index": 1.76, "principal_refractive_indices": [1.733, 1.743, 1.79], "birefringence": 0.057, "reflectance_below_the_gap": 0.075, "electronic_polarisability_Å3_per_formula_unit": 7.71, "static_permittivity_tensor": [[9.07, 0, 0], [0, 7.0, 0], [0, 0, 7.57]], "electronic_permittivity_tensor": [[3.2, 0, 0], [0, 3.0, 0], [0, 0, 3.04]], "born_charges_e": [{"site": "As", "mean": 4.92, "tensor": [[5.38, -0.35, -0.02], [0.84, 4.59, 0.34], [-0.35, 0.36, 4.78]]}, {"site": "P", "mean": 3.99, "tensor": [[4.11, -0.15, -0.15], [0.45, 3.9, 1.14], [0.08, 1.15, 3.97]]}, {"site": "O1", "mean": -1.76, "tensor": [[-1.33, 0.09, 0.62], [0.2, -1.23, -0.61], [0.48, -0.34, -2.73]]}, {"site": "O2", "mean": -1.72, "tensor": [[-2.19, -0.48, 0.57], [-0.36, -1.48, 0.2], [0.49, 0.23, -1.47]]}, {"site": "O3", "mean": -1.87, "tensor": [[-2.34, 0.93, -0.65], [0.82, -1.75, 0.64], [-0.87, 0.88, -1.52]]}, {"site": "O4", "mean": -1.82, "tensor": [[-2.29, 0.43, -0.8], [0.77, -1.44, 0.82], [-0.94, 0.62, -1.71]]}, {"site": "O5", "mean": -1.75, "tensor": [[-1.34, -0.55, -0.12], [-0.61, -2.59, -0.34], [-0.32, -0.64, -1.31]]}], "infrared_active_frequencies_cm-1": [106, 159, 181, 192, 202, 226, 228, 250, 255, 259, 269, 271, 287, 293, 298, 308, 337, 340, 346, 354, 392, 400, 408, 410, 417, 444, 444, 458, 469, 487, 514, 523, 531, 534, 536, 541, 546, 559, 559, 603, 606, 608, 673, 682, 708, 784, 839, 841, 963, 966, 978, 1000, 1004, 1015, 1018, 1041, 1053, 1111, 1119, 1177], "permittivity_that_each_adds": [0.0, 0.0, 0.08, 0.02, 0.0, 0.01, 0.0, 0.09, 0.01, 0.18, 0.24, 0.02, 0.06, 0.22, 1.15, 0.08, 0.03, 0.06, 0.01, 0.48, 0.27, 0.0, 0.03, 0.01, 0.24, 0.02, 0.0, 0.11, 0.15, 0.0, 0.01, 0.03, 0.0, 0.01, 0.03, 0.01, 0.0, 0.03, 0.08, 0.0, 0.0, 0.0, 0.08, 0.04, 0.03, 0.02, 0.01, 0.01, 0.25, 0.18, 0.21, 0.02, 0.0, 0.0, 0.02, 0.04, 0.06, 0.02, 0.01, 0.0], "other_optical_frequencies_cm-1": [52, 102, 166, 244, 259, 278, 288, 323, 423, 426, 440, 496, 521, 547, 605, 674, 781, 956, 982, 1020, 1057], "highest_polar_longitudinal_frequency_cm-1": 1181}, "ground_state": {"method": "r²SCAN", "program": "dft", "energy_above_hull_meV_per_atom": 0, "magnetic_order": "none"}, "notes_on_the_results": {"notes": ["Of the 4.80 that the ions add to the mean permittivity, 1.15 comes from the vibration at 298 cm⁻¹ (kinetic energy 67% O and 32% As) and 0.48 from that at 354 cm⁻¹ (86% O and 13% As). The lowest vibration that adds 0.1 or more is at 259 cm⁻¹ (52% O, 25% As and 23% P), and adds 0.18. The polar vibrations' mean frequency, weighted by what each adds and taken over inverse squares, is 356 cm⁻¹. That leaves out those under 192 cm⁻¹, which together add only 0.09.", "The lowest optical vibration's kinetic energy is 59% O, 22% As and 19% P, and the highest one's 64% O and 36% P.", "The remaining notes are on the crystal's structure and ground state.", "An estimate puts this formula's other structure higher. It rests on a stored DFT result in the DFT code's r²SCAN+rVV10, shifted by a fit to the scale of the DFT code's r²SCAN. Only the shift depends on a structure that a learned potential relaxed."]}, "run_times": {"this_property": ["r²SCAN DFPT Γ-point phonons, permittivity and Born charges with their ground state (28 atoms, 45 k-points, further k-points of its own for the field's response): 99 s on 16 vCPUs (AMD EPYC)."]}}